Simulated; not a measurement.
{"formula": "Sc4PtCu2Ag", "space_group": "R-3m", "property": "orbital make-up of the electronic states", "method": {"name": "r²SCAN, with Löwdin's projections of the states", "program": "our DFT code", "known_error": "In our tests on 61 crystals, our DFT code and VASP agreed within 0.05 eV on a centre and 1 point on a share nine times in ten, but another choice of orbitals often changes a share by 10 to 60% of itself, and typically moves a centre by 0.1 eV, or by 0.3 for an early metal's d and 0.7 for a metal's p."}, "notes": ["Our DFT code projects the states on free atoms' orbitals, made orthogonal by Löwdin's method, and our own script averages over energy, so counts and shares are approximate.", "A shell's centre is the mean energy of the middle 80% of its filled states, over all its element's atoms, and its marks are the means around their 10% and 90% points. Its count includes its share of the bonds, so a formally empty shell has one too.", "Energies are from the Fermi level, and states are counted down to −12 eV, or −17 for Sc 3d. A shell may have gaps between its marks, so its centre is a mean and needn't be a level. Weight in a distant band can pull a mark far out, and the centre too.", "Densities of states are of both spins, and are converged to about 5%, except beside narrow peaks and in dips. Those at the Fermi level are averaged over about 0.1 eV, so beside a steep edge they take in its tail.", "The rest of the states lies in shells that aren't named, such as most elements' outer s, or in no orbital, as between the atoms. Most metals' empty p shells aren't projected on, so their neighbours' counts and shares take in part of that weight.", "The d shell of Sc is wide enough to take in part of the neighbours' states, so its weight in the filled states and at the Fermi level can be too high.", "These states are calculated without spin–orbit coupling, which would split Pt 5d."], "structure": {"cell": {"a": 4.657, "c": 22.875}, "sites": [["Sc", "6c", 0, 0, 0.1214], ["Sc", "6c", 0, 0, 0.3718], ["Pt", "3a", 0, 0, 0], ["Cu", "6c", 0, 0, 0.2463], ["Ag", "3b", 0, 0, 0.5]], "relaxed_in": "r²SCAN", "starting_structure": "a calculated one from the Alexandria database"}, "values": {"filled_shells": {"Sc 3d": {"electrons_per_atom": 1.9, "centre_eV": -2.11, "lower_mark_eV": -4.8, "upper_mark_eV": -0.2}, "Pt 5d": {"electrons_per_atom": 9.0, "centre_eV": -4.0, "lower_mark_eV": -4.6, "upper_mark_eV": -2.7}, "Cu 3d": {"electrons_per_atom": 9.7, "centre_eV": -3.16, "lower_mark_eV": -3.7, "upper_mark_eV": -2.7}, "Ag 4d": {"electrons_per_atom": 9.7, "centre_eV": -5.54, "lower_mark_eV": -5.8, "upper_mark_eV": -4.8}}, "states_at_the_fermi_level_per_eV_per_atom": 0.63, "mean_states_per_eV_per_atom_in_ranges_from_the_fermi_level": {"−1.5 to 0 eV": 0.53, "−0.3 to 0 eV": 0.71, "0 to 0.3 eV": 0.55, "0 to 1.5 eV": 0.97}, "shares_at_the_fermi_level_percent": {"Sc 3d": 59, "Cu 3d": 5, "Pt 5d": 3, "Ag 4d": 1, "the rest": 32}, "states_at_the_fermi_level_per_eV_per_atom_of_its_element": {"Sc 3d": 0.74, "Pt 5d": 0.13, "Cu 3d": 0.12, "Ag 4d": 0.071}}, "ground_state": {"method": "r²SCAN", "program": "our DFT code", "energy_above_hull_meV_per_atom": 17, "magnetic_order": "none"}, "notes_on_the_results": {"notes": ["Within 1.5 eV of the Fermi level the density of states, per eV and atom and averaged over about 0.1 eV, is highest (1.47) at +1.45 eV. Within 1.5 eV of the Fermi level it is lowest (0.25) at −1.45 eV."]}, "run_times": {"this_property": ["Our DFT code, r²SCAN single point with density of states (8 atoms, 9×9×9 k-mesh, 17×17×17 k-mesh for the density of states): 31 s on 16 vCPUs (AMD EPYC)."]}}